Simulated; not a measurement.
{"series": "Ir in the voids of amorphous Ta–N", "what_changes": "the share of N", "about": "These values are gathered from the members' own records, and the series may have further members that aren't given here. A pair of members is compared in the methods that have both. The methods disagree on it if two put it in opposite orders, each by more than any stated margin, and it's otherwise too close to tell if one is within that margin. Signs are counted likewise. A percentage is null where the mean size is within the margin. Agreement between methods doesn't show that they're right.", "quantities": [{"quantity": "the mean solution energy of an extra atom that was put into a void, against its element, in eV", "methods_and_checks": ["Plane-wave PAW DFT, on paths that a learned potential proposed, in cells of 100 to 120 atoms that learned potentials quenched. The other methods are single points on them, and PBEsol's and RPBE's are scaled to their own volumes. This missed its check. It rests on three loose measurements of Cu's activation energy, with a mark of 25% on average. The last probably includes the energy of solution, and our mean top over the element is 58% under it. We found no value that we could use for amorphous Ta–N, Ta–Si–N, Ti–Si–N, W–N or a carbide. In 32 scored cases in metallic glasses the same barrier was on average 53% off, and too low in all. So these single hops' barriers and rates shouldn't be taken for those of long-range diffusion. No solution energy was checked. Sites differ, so in nitrides and carbides a case's mean solution energy has a standard error of about 0.24 eV (34% of its typical size), and its mean barrier one of 0.23 eV (18%). In other hosts those are 0.16 eV (26%) and 0.18 eV (16%)."], "members": [{"member": "amorphous Ta₄N", "r²SCAN": -1.62, "PBEsol": -1.44, "RPBE": -1.48}, {"member": "amorphous Ta₂N", "note": "In 1 of 6 places it took a host atom's site. Its record has doubts on 2 of 6 places.", "r²SCAN": -0.88, "PBEsol": -0.88, "RPBE": -0.75}, {"member": "amorphous TaN", "note": "Its record has doubts on 2 of 6 places.", "PBEsol": 0.53, "RPBE": 0.8}, {"member": "amorphous Ta₄N₅", "note": "Its record has doubts on 2 of 6 places.", "PBEsol": 0.75, "RPBE": 1.02}]}, {"quantity": "the mean barrier of the lowest single hop that was found from where it came to rest, in eV", "methods_and_checks": ["Plane-wave PAW DFT, on paths that a learned potential proposed, in cells of 100 to 120 atoms that learned potentials quenched. The other methods are single points on them, and PBEsol's and RPBE's are scaled to their own volumes. This missed its check. It rests on three loose measurements of Cu's activation energy, with a mark of 25% on average. The last probably includes the energy of solution, and our mean top over the element is 58% under it. We found no value that we could use for amorphous Ta–N, Ta–Si–N, Ti–Si–N, W–N or a carbide. In 32 scored cases in metallic glasses the same barrier was on average 53% off, and too low in all. So these single hops' barriers and rates shouldn't be taken for those of long-range diffusion. No solution energy was checked. Sites differ, so in nitrides and carbides a case's mean solution energy has a standard error of about 0.24 eV (34% of its typical size), and its mean barrier one of 0.23 eV (18%). In other hosts those are 0.16 eV (26%) and 0.18 eV (16%)."], "members": [{"member": "amorphous Ta₄N", "r²SCAN": 2.5, "PBEsol": 2.5, "RPBE": 2.36}, {"member": "amorphous Ta₂N", "note": "In 1 of 6 places it took a host atom's site. Its record has doubts on 2 of 6 places.", "r²SCAN": 1.84, "PBEsol": 1.8, "RPBE": 1.7}, {"member": "amorphous TaN", "note": "Its record has doubts on 2 of 6 places.", "r²SCAN": 1.82, "PBEsol": 1.8, "RPBE": 1.63}, {"member": "amorphous Ta₄N₅", "note": "Its record has doubts on 2 of 6 places.", "r²SCAN": 1.42, "PBEsol": 1.38, "RPBE": 1.29}], "agreement": {"margin": 0.05, "all methods": {"on_each_member's_sign": {"agree": 4, "disagree": 0}, "on_each_pair's_order": {"agree": 5, "disagree": 0, "too_close_to_tell": 1}}, "PBEsol against r²SCAN": {"on_each_member's_sign": {"agree": 4, "disagree": 0}, "on_each_pair's_order": {"agree": 5, "disagree": 0, "too_close_to_tell": 1}, "mean_difference": -0.025, "mean_absolute_difference_as_percent_of_the_mean_size": 1.3, "mean_absolute_difference_in_changes_between_members_as_percent_of_their_mean_size": 4.3}, "RPBE against r²SCAN": {"on_each_member's_sign": {"agree": 4, "disagree": 0}, "on_each_pair's_order": {"agree": 5, "disagree": 0, "too_close_to_tell": 1}, "mean_difference": -0.15, "mean_absolute_difference_as_percent_of_the_mean_size": 7.9, "mean_absolute_difference_in_changes_between_members_as_percent_of_their_mean_size": 5.5}}}, {"quantity": "the mean energy at that hop's top, against the guest's element, in eV", "methods_and_checks": ["Plane-wave PAW DFT, on paths that a learned potential proposed, in cells of 100 to 120 atoms that learned potentials quenched. The other methods are single points on them, and PBEsol's and RPBE's are scaled to their own volumes. This missed its check. It rests on three loose measurements of Cu's activation energy, with a mark of 25% on average. The last probably includes the energy of solution, and our mean top over the element is 58% under it. We found no value that we could use for amorphous Ta–N, Ta–Si–N, Ti–Si–N, W–N or a carbide. In 32 scored cases in metallic glasses the same barrier was on average 53% off, and too low in all. So these single hops' barriers and rates shouldn't be taken for those of long-range diffusion. No solution energy was checked. Sites differ, so in nitrides and carbides a case's mean solution energy has a standard error of about 0.24 eV (34% of its typical size), and its mean barrier one of 0.23 eV (18%). In other hosts those are 0.16 eV (26%) and 0.18 eV (16%)."], "members": [{"member": "amorphous Ta₄N", "r²SCAN": 0.88, "PBEsol": 1.06, "RPBE": 0.89}, {"member": "amorphous Ta₂N", "note": "In 1 of 6 places it took a host atom's site. Its record has doubts on 2 of 6 places.", "r²SCAN": 0.96, "PBEsol": 0.92, "RPBE": 0.95}, {"member": "amorphous TaN", "note": "Its record has doubts on 2 of 6 places.", "r²SCAN": 2.49, "PBEsol": 2.33, "RPBE": 2.43}, {"member": "amorphous Ta₄N₅", "note": "Its record has doubts on 2 of 6 places.", "r²SCAN": 2.27, "PBEsol": 2.13, "RPBE": 2.3}], "agreement": {"margin": 0.05, "all methods": {"on_each_member's_sign": {"agree": 4, "disagree": 0}, "on_each_pair's_order": {"agree": 5, "disagree": 1}}, "PBEsol against r²SCAN": {"on_each_member's_sign": {"agree": 4, "disagree": 0}, "on_each_pair's_order": {"agree": 5, "disagree": 1}, "mean_difference": -0.04, "mean_absolute_difference_as_percent_of_the_mean_size": 7.9, "mean_absolute_difference_in_changes_between_members_as_percent_of_their_mean_size": 18.2}, "RPBE against r²SCAN": {"on_each_member's_sign": {"agree": 4, "disagree": 0}, "on_each_pair's_order": {"agree": 6, "disagree": 0}, "mean_difference": -0.0075, "mean_absolute_difference_as_percent_of_the_mean_size": 1.7, "mean_absolute_difference_in_changes_between_members_as_percent_of_their_mean_size": 4.7}}}]}